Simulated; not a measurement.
{"formula": "RaPb4Se5", "space_group": "Immm", "property": "effective masses", "method": {"name": "r²SCAN+rVV10 without spin–orbit coupling or phonons, as the bare bands' conductivity masses, averaged over each edge's carriers at 300 K", "program": "The DFT code and BoltzTraP2 26.3.1"}, "notes": ["A carrier's mass is the harmonic mean over directions.", "The distance to the next band is the least at one k-point, among the states within 0.1 eV of the edge.", "Spin–orbit coupling on its heavy atoms can change the masses markedly.", "Coordinates of k are in the reciprocal axes of the conventional cell.", "The remaining notes are on the crystal's structure and ground state.", "Nearly all the compounds of Ra from which the hull is built are copies of like elements' compounds, so a missing competing phase is likelier than usual.", "Without spin–orbit coupling, the gap in r²SCAN+rVV10 of a compound of Pb, Bi or Po can be far wider than the real one, as it is in PbTe and Bi₂Te₃.", "With spin–orbit coupling a gap in r²SCAN+rVV10 is usually too narrow, so it needn't be nearer the real one than the gap without."], "caution": "Some of these results are doubtful; see the notes after them.", "values": {"electron_mass_mₑ": 0.4, "electron_masses_by_direction_mₑ": {"along a": 0.23, "along b": 0.37, "along c": 1.9}, "electron_density_of_states_mass_mₑ": 0.87, "effective_density_of_conduction_states_at_300_K_per_cm3": 2e+19, "conduction_bottom_at": "near k = (0, 0.44, 0.99)", "distance_to_the_next_conduction_band_eV": 0.06, "hole_mass_mₑ": 0.34, "hole_masses_by_direction_mₑ": {"along b": 0.25, "along c": 0.37, "along a": 0.46}, "hole_density_of_states_mass_mₑ": 0.58, "effective_density_of_valence_states_at_300_K_per_cm3": 1.1e+19, "valence_top_at": "zone-boundary point k = (0.5, 0.5, 0.5)", "distance_to_the_next_valence_band_eV": 0.38}, "structure": {"cell": {"a": 4.417, "b": 6.303, "c": 22.273}, "sites": [["Ra", "2a", 0, 0, 0], ["Pb", "4i", 0, 0, 0.2035], ["Pb", "4i", 0, 0, 0.3971], ["Se", "2d", 0.5, 0, 0.5], ["Se", "4j", 0.5, 0, 0.1106], ["Se", "4j", 0.5, 0, 0.3031]], "relaxed_in": "r²SCAN+rVV10", "starting_structure": "a guess, made by putting other elements into another crystal's structure, with its cell estimated from like compounds, by learned potentials and a fit to DFT's volumes"}, "ground_state": {"method": "r²SCAN+rVV10", "program": "dft", "energy_above_hull_meV_per_atom": 28, "magnetic_order": "none"}, "notes_on_the_results": {"on_the_method": {"known_error": "Spin–orbit coupling takes much of this crystal's gap, so these masses can be far off, which our tests don't cover."}}, "run_times": {"this_property": ["r²SCAN+rVV10 single point with band energies, 2 runs (10 atoms, 25 k-points): 40 s (bands at 1 k-point) and 63 s (bands at 40 k-points) on 4 vCPUs (Intel Xeon).", "r²SCAN+rVV10 single point with band energies, 5 runs (10 atoms, 25 k-points): from 37 s (bands at 185 k-points) to 61 s (bands at 320 k-points) on 16 vCPUs (Intel Xeon), summing to 4.0 min.", "BoltzTraP2, band interpolation and Boltzmann transport (10 atoms, 4 bands, 705 irreducible k-points): 18 s on 4 vCPUs (AMD EPYC).", "Together these used 72 vCPU-minutes."]}}